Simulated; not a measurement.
{"formula": "Cu2ZnSnS4", "space_group": "Pmn2_1", "property": "lattice thermal conductivity", "of": {"temperature_K": 600}, "method": {"name": "the phonons' Boltzmann equation with three-phonon, four-phonon and isotope scattering, and wave-like tunnelling between branches, on forces from r²SCAN", "program": "The DFT code, phono3py 4.13 and FourPhonon 1.3, with our own scripts for the force constants", "known_error": "In our tests near 300 K, some in PBEsol, crystals that were too anharmonic for this method or had imaginary modes came out at 0.3 to 4 times the measured value."}, "notes": ["The crystal is taken as perfectly ordered, and any mixing of its elements on one kind of site, as in a solid solution, would usually lower the conductivity, and greatly if their masses differ widely.", "An element's sites are numbered in the order in which the structure lists them.", "Wavevectors q are in the reciprocal axes of the conventional cell.", "The values leave out spin–orbit coupling.", "The remaining notes are on the crystal's structure and ground state.", "A real form can lie above another if it is made at high pressure or temperature. DFT can also misrank two forms, as r²SCAN puts rutile above anatase, and hcp Co above bcc.", "r²SCAN puts Cu's and Ag's filled d levels too high, so such a compound's gap is typically 0.6 to 1.1 eV too narrow, and can close."], "caution": "Some of these results are doubtful; see the notes after them.", "values": {"conductivity_W_per_m_K": null}, "structure": {"cell": {"a": 7.607, "b": 6.615, "c": 6.304}, "sites": [["Cu", "4b", 0.2508, 0.1683, 0], ["Zn", "2a", 0, 0.3341, 0.4953], ["Sn", "2a", 0, 0.664, 0.9957], ["S", "2a", 0, 0.3177, 0.867], ["S", "2a", 0, 0.671, 0.383], ["S", "4b", 0.2432, 0.1554, 0.3628]], "relaxed_in": "r²SCAN", "starting_structure": "a calculated one from the Materials Project"}, "ground_state": {"method": "r²SCAN", "program": "dft", "energy_above_hull_meV_per_atom": 10, "magnetic_order": "none"}, "notes_on_the_results": {"notes": ["The conductivity isn't settled, since in displacements as large as thermal motion's at 600 K the cubic forces are 31.3% of the harmonic ones, and we trust force constants of the lattice at rest only up to 30%. Its phonons' widths are on average 5.1% of their frequencies. The fitted force constants give no imaginary phonon.", "The solution itself came to 3.89 W/(m K), as a mean over directions. That and the figures below may be far off, and count as no values. In our tests, crystals that were too anharmonic mostly came out at 0.4 to 0.9 times their measured conductivities, but CuI at 4 times. The force constants were fitted to the forces in 86 randomly displaced supercells, with Born charges found by perturbation theory with r²SCAN.", "By direction, the solution came to 4.07 W/(m K) along a, 3.62 along b and 3.99 along c.", "The heat capacity is 2.04 MJ/(m³ K). In displacements as large as classical thermal motion's, the cubic forces are 31% of the harmonic ones. The strongest bonds set that figure, which says little of a loosely held atom. Over all the modes, most of which carry little heat, the phonons' widths are on average 5.1% of their frequencies, and would be 3.1% without four-phonon scattering. Four-phonon collisions make 28% of the scattering of those that carry the heat.", "Half of the heat is carried by phonons below 36 cm⁻¹, and nine tenths below 73, in a spectrum that reaches 361 and whose widest gap runs from 160 to 232. Half is carried by free paths of over 81 nm, in modes that hold 0.44% of the heat capacity. Half is carried by phonons that are faster than 2.3 km/s, and half by those that live longer than 31 ps. These medians follow whichever modes still carry the heat, so more scattering can raise them.", "By frequency, 12% of the heat is carried below 20 cm⁻¹, and from there, in steps of 10 cm⁻¹, the shares are 16, 26, 19, 10, 6, 3, 2 and 1%, with 5% above 100. By branch, counted from the lowest at each wavevector, the first 6 carry 33, 32, 21, 2, 1 and 1%, and the other 42 together 9%.", "These are the 8 modes with the largest shares of the heat on this mesh of 441 wavevectors, each with its number of equivalent wavevectors, its frequency, speed and lifetime, and their joint share: branch 3 at q = (1/7, 0, 0), ×2, 32 cm⁻¹, 4.9 km/s, 57 ps, 3.9%; branch 3 at q = (0, 1/7, 0), ×2, 36 cm⁻¹, 4.8 km/s, 39 ps, 3.1%; branch 3 at q = (0, 0, 1/9), ×2, 34 cm⁻¹, 5.6 km/s, 38 ps, 3.0%; branch 3 at q = (1/7, 0, 1/9), ×4, 42 cm⁻¹, 4.7 km/s, 27 ps, 3.0%; branch 2 at q = (1/7, 1/7, 1/9), ×8, 31 cm⁻¹, 2.7 km/s, 42 ps, 2.8%; branch 1 at q = (1/7, 1/7, 1/9), ×8, 28 cm⁻¹, 2.4 km/s, 52 ps, 2.8%; branch 2 at q = (1/7, 0, 0), ×2, 16 cm⁻¹, 2.5 km/s, 130 ps, 2.3%; branch 1 at q = (0, 1/7, 0), ×2, 18 cm⁻¹, 2.4 km/s, 110 ps, 2.2%. The modes nearest Γ also stand for the longer waves that the mesh misses, so their shares, and those of the lowest frequencies, depend on the mesh. The four-phonon rates are sampled at random, so the lifetime and share of a mode that is scattered mostly that way can be far off.", "It would be 39% higher without four-phonon scattering, the same with one isotope of each element, and the same by relaxation times, which treat every collision as resisting the flow. Tunnelling between modes gives 6% of it, or 0.23 W/(m K), which is left out of the shares of the heat above. Our own correction for the longest sound waves, which phono3py's mesh samples poorly, gives 17% of the conductivity. In grains of 100 nm, whose walls scatter every phonon, it is 2.19 W/(m K), or 56% as much. Of the heat in those grains, tunnelling aside, half is carried below 46 cm⁻¹ and nine tenths below 95, and the lowest three branches carry 76%. With the bulk crystal's tunnelling, the conductivity within such a grain is 2.35 W/(m K) along a, 1.94 along b and 2.28 along c. Tunnelling isn't calculated again for the mean values without four-phonon scattering, with one isotope of each element and in grains, but is held at 0.23 W/(m K).", "By the fitted force constants, the lowest optical mode at Γ is 56 cm⁻¹, moving the atoms mostly along a, with 47% of its kinetic energy on Sn, 25% on Zn and 21% on S (19% on S3); and the lowest mode of the waves that double the cell, at q = (0, 1/2, 0), is 47 cm⁻¹, moving the atoms mostly along a, with 43% of its kinetic energy on Cu, 25% on S, 20% on Sn and 11% on Zn.", "At 600 K its phonons are strongly damped. Heat then also shifts their frequencies, which is left out, and can change the value by a third or more.", "A separate calculation of its harmonic spectrum, by frozen waves, found no imaginary mode at its own wavevectors.", "The remaining notes are on the crystal's structure and ground state.", "Another structure of this formula, a measured one (COD 4328658) in space group I-4, lies 8 meV per atom below the crystal."]}, "run_times": {"this_property": ["Drawing of randomly displaced supercells: 2 s on 4 vCPUs (AMD EPYC).", "r²SCAN single point, 90 runs: from 20 s (48 atoms, 18 k-points) to 2.0 min (80 atoms, 36 k-points) on 16 vCPUs, summing to 69 min.", "r²SCAN DFPT permittivity and Born charges with their ground state (16 atoms, 120 k-points, further k-points of its own for the field's response): 2.2 min on 16 vCPUs (AMD EPYC).", "phono3py and FourPhonon, phonon Boltzmann transport with three-phonon scattering and randomly sampled four-phonon processes, after a fit of force constants to given forces (16 atoms, 441 three-phonon q-points): 3.3 min on 16 vCPUs (Intel Xeon).", "Together these used 20 vCPU-hours."]}}